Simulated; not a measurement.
{"step": "SiH2Cl2* → SiHCl2* + H*", "covered_by": "CH2CHCH2*, 4 in the cell, or 3.4 a nm²", "face": "CoSi(100)", "about": "Part of a network of reactions for the thermal atomic layer deposition of CoSi on itself. The slab was cut from the crystal at rev-vdW-DF2's lattice (a = 4.419 Å), and is 7.5 Å thick, with its lowest 50% of atoms held and Co and Si outermost. In rev-vdW-DF2 it had the lowest surface energy, by only 1 to 3%, of 29 endings of 6 low-index faces that aren't polar, each in its smallest cell, at chemical potentials midway between those of the film's equilibria with its two neighbouring solids. In rev-vdW-DF2's tests of this slab with Cl, CO and an adatom, a finer k-mesh than the energies' moved an energy of adsorption by up to 0.008 eV (0.5%), a wider cell (where the site was the same) by 0.005 eV (0.3%), and more held layers by 0.01 eV (0.7%), where the percentages are of those energies' mean size. The clean slab has no moment in rev-vdW-DF2, but r²SCAN+rVV10 has a magnetic state that is 20 meV an atom lower, which isn't used.", "method": "Plane-wave PAW DFT in our DFT code. rev-vdW-DF2 made the structures and vibrations, from starts that learned potentials proposed, and r²SCAN+rVV10, optB88-vdW and RPBE are single points on those structures. optB88-vdW is close kin to rev-vdW-DF2, so their agreement shows little. RPBE has no dispersion, so it binds large fragments too weakly, to the slab and to each other. A star marks what is adsorbed. Energies are electronic, with no zero-point energy unless they say so. PET-MAD ran with D3 dispersion. The slab is Co48Si48, with its lowest 48 atoms held, in a cell of 1.17 nm² by 25 Å, with a dipole correction. Its k-mesh is 2×2 shifted for structures and 3×3 for energies, which are extrapolated from a Gaussian smearing of 0.2 eV. Each energy had a search for lower electronic states. rev-vdW-DF2's also tested for a magnet, and the other methods have spin only where it found one. In a bond or a structure the slab's atoms are marked (s) and the layer's (l), and z is from the slab's highest atom under the layer alone. Atoms count as bonded within 1.22 times the sum of their covalent radii plus 0.1 Å, and hollows of different stacking aren't told apart. Wavenumbers are with the slab held still, so by the reduced mass the stretch of a bond to one of its atoms is too low, by up to about half where that atom is much the lighter. The layer is held still too, so the stretch of a heavy atom's bond to one of its light atoms can be several times too low. The layer's copies are spectators, and whatever the equation names is added to them. Every structure has that same count, which stay whole on the slab but are arranged anew, and its energy is taken against the layer alone, as its own search arranged it, which needn't be the lowest way. What is added can squeeze the spectators into the rest of a small cell, which can cost more than on a wide face at this coverage. Only a metal atom that is added, bare or in a complex, may bond to spectators, and not if one of its ligands is their like. Any other bond to one counts as another species, and so as another step. Whether such a layer would form, or last at a process's temperature, isn't tested here. Each reactant and product is at its lowest found, in a cell of its own with the whole layer. But SiH2Cl2* was sought by landing the free molecule, so a lower form may lie behind a barrier. A path may pass through such a form, and the values still count from the given one.", "the_layer_alone_in_rev-vdW-DF2": {"copies_by_their_bonds": {"C to 1 Co (×2); C to 1 Si": 4}}, "search": "The learned potential PET-MAD began 18 scans and 40 guesses with the bonds half made, tried tops in 64 further arrangements of the spectators, and refined the lowest. DFT tried 2 of its lowest paths, and a lower one may exist. Moves between sites, of the spectators too, are taken to be faster than the step.", "known_errors": ["Against 15 barriers of small molecules on Ru, Rh, Ir and NiAl, derived from measurements (three are those of functionals that match molecular beams, one of them RPBE), the mean absolute error was 0.41 eV (46% of the mean size) in rev-vdW-DF2, 0.50 (55%) in r²SCAN+rVV10, 0.35 (39%) in optB88-vdW and 0.16 (18%) in RPBE. On average rev-vdW-DF2 put the 7 from the gas 0.56 eV (77%) too low, the 5 splittings on the surface 0.29 eV (31%) too low and the 3 recombinations 0.28 eV (22%) too high. In rev-vdW-DF2, 29 differences between them of over 0.2 eV (0.87 on average) were 58% off, and 86% had the right sign. So rev-vdW-DF2 missed our pass mark (0.2 eV and 25%, with differences under 50% off and 85% right in sign). RPBE met it. Trends between faces are barely tested. No measured case had a halogen, a precursor or a large ligand, or was on Mo or a silicide.", "That check is of clean faces. Among spectators only two values were checked, water's binding among O on Ru and CO's barrier to burning among O on Rh (with 0.44 of a layer, against the measured 0.5), and the mean absolute error was 0.18 eV (20% of the mean size) in rev-vdW-DF2, 0.33 (37%) in r²SCAN+rVV10, 0.18 (21%) in optB88-vdW and 0.27 (30%) in RPBE. These are too few for a pass.", "A lower arrangement may exist. A fragment that is no step's reactant has seldom had such a start.", "Of 161 random states and tops on covered faces, a search twice as long from another seed found one lower by over 0.1 eV for 29 (18%), by 1.12 eV at most, and only a higher one for 25. It found one for 1 of the 2 that had none.", "In 14 random cases with no spin in the narrower cells, VASP's r²SCAN+rVV10 gave the saddles' heights over their two ends within 0.008 eV of this program's on average (1.0% of their mean size), and 0.04 eV at worst."], "outcome": "The top is a saddle that was converged on DFT's forces, with a negative curvature along its mode. DFT relaxations from its two sides gave the structures before and after it. Those could stop at 0.05 eV/Å, so either may be a shelf and no true minimum.", "top_above_the_reactants_eV": {"covered": {"rev-vdW-DF2": 0.21, "r²SCAN+rVV10": 0.24, "optB88-vdW": 0.22, "RPBE": 0.2, "range": "0.04 eV, 18% of their mean size (0.03 eV without RPBE)"}, "clean": {"rev-vdW-DF2": 0.3, "r²SCAN+rVV10": 0.34, "optB88-vdW": 0.33, "RPBE": 0.32}}, "top_above_the_free_molecule_eV": {"covered": {"rev-vdW-DF2": -0.86, "r²SCAN+rVV10": -1.13, "optB88-vdW": -0.8, "RPBE": 0.92, "range": "2.05 eV, 221% of their mean size (0.33 eV without RPBE)", "signs": "differ, but only by RPBE's"}, "clean": {"rev-vdW-DF2": -1.36, "r²SCAN+rVV10": -1.54, "optB88-vdW": -1.28, "RPBE": -0.4}}, "top_above_the_products_eV": {"covered": {"rev-vdW-DF2": 0.28, "r²SCAN+rVV10": 0.41, "optB88-vdW": 0.13, "RPBE": 0.12, "range": "0.29 eV, 123% of their mean size (0.28 eV without RPBE)"}, "clean": {"rev-vdW-DF2": 0.38, "r²SCAN+rVV10": 0.49, "optB88-vdW": 0.26, "RPBE": 0.3}}, "reaction_energy_eV": {"covered": {"rev-vdW-DF2": -0.07, "r²SCAN+rVV10": -0.17, "optB88-vdW": 0.09, "RPBE": 0.07, "range": "0.26 eV, of values near zero (0.26 eV without RPBE)", "signs": "differ"}, "clean": {"rev-vdW-DF2": -0.08, "r²SCAN+rVV10": -0.15, "optB88-vdW": 0.06, "RPBE": 0.02}}, "rise_of_the_top_from_the_clean_face_eV": {"rev-vdW-DF2": 0.51, "r²SCAN+rVV10": 0.41, "optB88-vdW": 0.47, "RPBE": 1.32, "range": "0.91 eV, 134% of their mean size (0.10 eV without RPBE)", "signs": "agree"}, "entrance": "PET-MAD pressed the molecule through the layer onto the slab and lifted it off in several ways, and DFT relaxed only the highest point of the lowest one or two, with the height of its centre held and springs that keep its bonds from stretching far, which can raise it. A point whose layer then moved by over 0.8 Å is passed over, so the easiest way in may be lower. It lay 5.5 Å from the slab, and at -0.24 eV against the free molecule in rev-vdW-DF2. So no clear barrier over the gas was seen, but the potential may hide one further in.", "rates": {"about": "By transition-state theory, at kT/h over the highest in free energy of the top and the two sides, with no tunnelling, diffusion or count of equivalent paths. Where two fragments meet, a constant is per site, and is to be multiplied by both coverages. The adsorbate's atoms vibrate harmonically on a rigid slab, with imaginary modes and those under 50 cm⁻¹ raised to that, which understates the entropy of what is loosely bound. They leave out the layer's own vibrations and the entropy of its arrangements.", "°C": [200, 300, 400], "forward": {"rev-vdW-DF2_zero_point_change_to_the_top_eV": -0.06, "rev-vdW-DF2_prefactor_over_the_top_at_300_°C_per_s": "1.5e+13", "log10_rate_constant_per_s": {"rev-vdW-DF2": [11.5, 11.8, 12.1], "r²SCAN+rVV10": [11.2, 11.6, 11.9], "optB88-vdW": [11.4, 11.7, 12.0], "RPBE": [11.6, 11.9, 12.2], "range": [0.4, 0.3, 0.3], "range_without_RPBE": [0.3, 0.2, 0.2]}}, "backward": {"rev-vdW-DF2_zero_point_change_to_the_top_eV": -0.04, "rev-vdW-DF2_prefactor_over_the_top_at_300_°C_per_s": "2.2e+13", "log10_rate_constant_per_s": {"rev-vdW-DF2": [10.7, 11.2, 11.6], "r²SCAN+rVV10": [9.4, 10.1, 10.6], "optB88-vdW": [12.3, 12.5, 12.7], "RPBE": [12.4, 12.6, 12.8], "range": [3.0, 2.5, 2.2], "range_without_RPBE": [2.9, 2.4, 2.1]}}, "from_the_gas": {"about": "Of an ideal gas that is trapped at every collision, and then either leaves or takes this step, on 15 sites a nm². It assumes a free way to where the path begins, which may be a ready hole in the layer, so the real chance may be orders of magnitude lower.", "collisions_per_site_and_s_at_10_Pa": [8000.0, 7300.0, 6700.0], "log10_chance_per_collision_if_the_way_in_is_free": {"rev-vdW-DF2": [0.0, 0.0, 0.0], "r²SCAN+rVV10": [0.0, 0.0, 0.0], "optB88-vdW": [0.0, 0.0, 0.0], "RPBE": [-13.7, -11.9, -10.6], "range": [13.7, 11.9, 10.6], "range_without_RPBE": [0.0, 0.0, 0.0]}}}, "in_rev-vdW-DF2": {"apart": {"SiH2Cl2*": "Si to 1 Co; H to 1 Co; Cl to 1 Co", "SiHCl2*": "Cl to 1 Co (×2); Si to 3 Co and 1 Si", "H*": "H to 2 Co"}, "along_the_path": {"before": {"eV_against_the_top_on_the_structures_mesh": -0.22, "parting_Si2–H4_Å": 1.88, "bonded": "Si to 1 Co; H to 1 Co; Cl to 1 Co"}, "top": {"eV_against_the_top_on_the_structures_mesh": 0.0, "parting_Si2–H4_Å": 2.62, "bonded": "Si to 1 Co; H to 1 Co; Cl to 1 Co"}, "after": {"eV_against_the_top_on_the_structures_mesh": -0.06, "parting_Si2–H4_Å": 2.9, "bonded": "Si to 1 Co; H to 2 Co; Cl to 1 Co"}}, "at_the_top": {"bonds_to_the_slab_Å": {"Si2–Co(s)": [2.2], "H4–Co(s)": [1.55], "Cl5–Co(s)": [2.49]}, "own_bonds_Å": {"Cl1–Si2": 2.12, "Si2–H3": 1.51, "Si2–Cl5": 2.26}, "bader_charge_e": -0.46, "bader_charges_e": {"Cl1": -0.74, "Si2": 1.84, "H3": -0.64, "H4": -0.23, "Cl5": -0.68}, "work_function_eV": {"the_layer_alone": 4.07, "with_it": 4.62}, "wavenumbers_cm-1": "447i 45 77 99 129 170 186 284 328 472 483 708 773 1749 2044", "to_the_nearest_spectators_Å": ["H4–H(l) 2.27", "Cl5–H(l) 2.52", "Cl5–H(l) 2.61"], "structure_Å": "Cl1 0.00 0.00 3.37; Si2 -1.32 0.69 1.87; H3 -2.17 1.63 2.69; H4 0.77 1.58 0.57; Cl5 -2.81 -1.01 1.96; Co(s) -0.55 1.19 -0.13; Co(s) -3.59 -1.79 -0.28; H(l) 2.43 1.49 2.11; H(l) -5.29 -0.95 2.41; H(l) -2.84 -3.57 2.47"}}, "notes": ["In RPBE the reactant lies above the free molecule at this structure, so barriers and rates from that state mean little there."], "doubts": ["Some of these results are doubtful; see the notes after them."], "notes_on_the_results": {"doubts": ["In rev-vdW-DF2 1 of 5 starts of SiH2Cl2* didn't stay as they were. The lowest of those became SiHCl2* + H*, 0.28 eV above the given state, which may be short-lived.", "On PET-MAD 12 of 56 starts of SiH2Cl2* broke up, so it may split where it reaches the slab, as most of those starts put it in a ready hole in the layer. Its state is only the lowest that stayed whole.", "In rev-vdW-DF2 1 of 3 starts of SiH2Cl2* on the clean face didn't stay as they were. The lowest of those became SiHCl2* + H*, 0.18 eV above the given state, which may be short-lived.", "On PET-MAD 21 of 112 starts of SiH2Cl2* on the clean face broke up, so it may split as it lands. Its state is only the lowest that stayed whole."]}, "run_times": ["a search for a fragment's layers with the learned potential PET-MAD (176 atoms): 5,891 s on 16 vCPUs (AMD EPYC).", "anneals by molecular dynamics, and relaxations with a learned potential, and not DFT (128 atoms): 136 s on one shared H100.", "relaxations with a learned potential, and not DFT (128 atoms): 2 s on one shared H100.", "rev-vdW-DF2 relaxation of a slab in our DFT code, 5 runs (128 atoms): 85 to 301 s each on 16 vCPUs (AMD EPYC).", "rev-vdW-DF2 single point on a slab in our DFT code, with a search for lower electronic states, 4 runs (128 to 133 atoms): 40 to 891 s each on 16 vCPUs (AMD EPYC, Intel Xeon).", "a search for a fragment's poses with the learned potential PET-MAD (101 atoms): 979 s on 16 vCPUs (AMD EPYC).", "a search for a step's saddles with the learned potential PET-MAD, 2 runs (101 to 133 atoms): 1,479 to 2,032 s each on 16 vCPUs (AMD EPYC, Intel Xeon).", "a search for a fragment's poses among spectators with the learned potential PET-MAD (133 atoms): 1,306 s on 16 vCPUs (AMD EPYC).", "rev-vdW-DF2 search for a saddle and its ends in our DFT code, with the learned potential PET-MAD choosing the steps (133 atoms): 475 s on 16 vCPUs (AMD EPYC).", "r²SCAN+rVV10 single point on a slab in our DFT code, with a search for lower electronic states, 2 runs (128 to 133 atoms): 271 to 547 s each on 16 vCPUs (Intel Xeon).", "optB88-vdW single point on a slab in our DFT code, with a search for lower electronic states, 2 runs (128 to 133 atoms): 144 to 171 s each on 16 vCPUs (Intel Xeon).", "RPBE single point on a slab in our DFT code, with a search for lower electronic states, 2 runs (128 to 133 atoms): 48 to 55 s each on 16 vCPUs (AMD EPYC).", "rev-vdW-DF2 force constants of an adsorbate by finite differences in our DFT code (133 atoms): 995 s on 16 vCPUs (Intel Xeon)."]}